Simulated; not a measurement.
{"formula": "Rb3CeAc2Se6", "space_group": "C2/m", "property": "relaxed structure and formation energy", "method": {"name": "r²SCAN+rVV10", "program": "dft", "known_error": "On compounds with a large volume per atom in our tests, it missed measured formation enthalpies by 0.06 eV per atom and volumes by 1.7% on average."}, "notes": ["A learned potential took the relaxation's first steps, and DFT finished it. No distortion of lower symmetry was looked for, except any that an order of spins or orbitals brings, so the crystal may be unstable against one.", "The values with spin–orbit coupling rest on a further run, with no atom moved and the spins started along c. All the others leave it out.", "The hull is built from a list of measured and predicted phases of these elements, in the same method. Most of those were relaxed by a learned potential and then loosely by DFT, which in a few left the potential's cell as it was.", "A label such as Rb1 counts that element's sites, in the structure's order.", "The formation energy is relative to bcc Rb, fcc Ce, fcc Ac and trigonal Se.", "Our list of phases has no other structure of this formula, so none was compared.", "r²SCAN leaves the 4f electron of trivalent Ce at the Fermi level, which can make an insulator a metal. A partly filled 4f shell has several states in r²SCAN, and a calculation can end in one that is up to 0.1 eV per atom above the lowest.", "Actinium has no stable isotope, so this crystal is radioactive.", "r²SCAN+rVV10 can choose the wrong magnetic order, or give one to a crystal that really has none.", "The moment on Ce is the spin alone, without the orbital moment, which opposes the spin and is usually larger."], "caution": "Some of these results are doubtful; see the notes after them.", "structure": {"cell": {"a": 7.825, "b": 13.555, "c": 8.316, "beta": 108.32}, "sites": [["Rb", "2a", 0, 0, 0], ["Rb", "4g", 0, 0.3321, 0], ["Ce", "2d", 0, 0.5, 0.5], ["Ac", "4h", 0, 0.1666, 0.5], ["Se", "4i", 0.2461, 0, 0.7082], ["Se", "8j", 0.2313, 0.3382, 0.7083]], "relaxed_in": "r²SCAN+rVV10", "before_relaxation": {"source": "a calculated one from the Alexandria database", "space_group": "C2/m", "cell": {"a": 7.886, "b": 13.658, "c": 8.442, "beta": 108.17}, "sites": [["Rb", "2a", 0, 0, 0], ["Rb", "4g", 0, 0.3327, 0], ["Ce", "2d", 0, 0.5, 0.5], ["Ac", "4h", 0, 0.1666, 0.5], ["Se", "4i", 0.2449, 0, 0.7043], ["Se", "8j", 0.2299, 0.3383, 0.7045]]}}, "values": {"formation_energy_eV_per_atom": -2.064, "energy_above_hull_meV_per_atom": 3, "cohesive_energy_eV_per_atom": 4.62, "band_gap_eV": 1.09, "gap_is_direct": true, "least_direct_gap_eV": 1.09, "density_g_per_cm3": 5.25, "volume_Å3_per_atom": 34.89, "magnetic_order": "ferromagnetic", "kind_of_order_is_decided_in_this_method": false, "net_moment_μB_per_formula_unit": 1.0, "formation_energy_with_spin_orbit_eV_per_atom": -2.061, "band_gap_with_spin_orbit_eV": 1.03, "dimensions_of_bonding": 3, "is_polar": false, "nearest_neighbours_Å": {"Ce–Se": 3.02, "Ac–Se": 3.12, "Rb–Se": 3.45}, "neighbours": {"Rb1": "6 Se (4 at 3.45 and 2 at 3.54 Å) [RbSe₆ octahedron, angles 79 to 101°]", "Rb2": "6 Se (2 at 3.45, 2 at 3.46 and 2 at 3.53 Å) [RbSe₆ octahedron, angles 79 to 100°]", "Ce": "6 Se at 3.02 Å [CeSe₆ octahedron, angles 87 to 93°]", "Ac": "6 Se at 3.12 Å [AcSe₆ octahedron, angles 83 to 95°]", "Se1": "1 Ce at 3.02 Å, 2 Ac at 3.12 Å and 3 Rb (2 at 3.46 and 1 at 3.54 Å)", "Se2": "1 Ce at 3.02 Å, 2 Ac at 3.12 Å and 3 Rb (2 at 3.45 and 1 at 3.53 Å)"}, "lowest_mixture_of_other_formulas": [{"formula": "RbAcSe2", "space_group": "R-3m", "share_of_atoms": 0.667, "formation_energy_eV_per_atom": -2.092, "structure_is_by_analogy": true}, {"formula": "RbCeSe2", "space_group": "R-3m", "share_of_atoms": 0.333, "formation_energy_eV_per_atom": -2.017, "structure_is_from": "the Materials Project"}], "energy_above_that_mixture_meV_per_atom": 3}, "notes_on_the_results": {"notes": ["Through its 6 Se, Ce shares edges with 6 Ac. Through its 6 Se, Ac shares edges with 3 Ce and 3 Ac. That count leaves out Rb.", "The magnetic order is undecided, since the lowest states are too close to rank with confidence. The spins lie 7.8 Å or more apart and hardly couple, so they would be paramagnetic at all but the lowest temperatures.", "The band gap is direct, at the zone-boundary point k = (0, 1, 0.5). Both edges of the gap belong to the majority spin. The valence bands are as high at Γ, to within 0.01 eV. Here k is in the reciprocal axes of the conventional cell.", "Beside the open 4f shell of trivalent Ce, the gap in r²SCAN+rVV10 usually opens at the 4f levels, and one of this size was typically a third of HSE06's in our tests."]}, "run_times": {"relaxation_and_ground_state": ["The learned potential PET-MAD, first guess at the structure, which DFT may not use (12 atoms): 19 s on 4 vCPUs (Intel Xeon).", "r²SCAN+rVV10 single point, 4 runs (12 atoms): from 21 s (3×3×3 k-mesh, light settings) to 52 s (3×3×3 k-mesh, spin-polarised) on 4 vCPUs (AMD EPYC), summing to 2.1 min.", "r²SCAN+rVV10 single point, 9 runs (spin-polarised): from 19 s (24 atoms, 18 k-points, light settings) to 78 s (12 atoms, 100 k-points) on 16 vCPUs, summing to 6.0 min.", "r²SCAN+rVV10 relaxation (12 atoms, 3×3×3 k-mesh, spin-polarised, 5 steps): 86 s on 16 vCPUs (Intel Xeon).", "r²SCAN+rVV10 single point with band energies, 4 runs (12 atoms, spin-polarised): from 34 s (100 k-points, bands at 51 k-points) to 71 s (100 k-points, bands at 15 k-points) on 16 vCPUs, summing to 3.1 min.", "r²SCAN+rVV10+SOC single point with band energies (12 atoms, 3×3×3 k-mesh, bands at 14 k-points): 3.0 min on 16 vCPUs (Intel Xeon).", "Together these used 3.8 vCPU-hours."]}}